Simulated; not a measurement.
{"formula": "Zr6RuIr5", "space_group": "P2/m", "property": "Mössbauer parameters", "of": {"nucleus": "193Ir"}, "method": {"name": "r²SCAN", "program": "dft", "known_error": "These runs use's own PAW data, which differ from the ground state's."}, "notes": ["Spin–orbit coupling is left out, which can move the gradients at and beside Ir. In our tests it moved some heavy elements' by next to nothing, and Bi's in Bi₂Se₃ by over half.", "Where the asymmetry is near 1, the signs and Vzz's axis say little."], "caution": "Some of these results are doubtful; see the notes after them.", "values": {"sites": {"Ir1": {"isomer_shift_mm_per_s": 1.38, "quadrupole_splitting_mm_per_s": -2.37, "Vzz_1e21_V_per_m2": -13.9, "asymmetry": 0.81, "Vzz_axis": "along b (towards a neighbouring Ru)"}, "Ir2": {"isomer_shift_mm_per_s": 1.41, "quadrupole_splitting_mm_per_s": -2.55, "Vzz_1e21_V_per_m2": -16.5, "asymmetry": 0.02, "Vzz_axis": "at 62° to its shortest bond (to Zr)"}, "Ir3": {"isomer_shift_mm_per_s": 1.43, "quadrupole_splitting_mm_per_s": -1.93, "Vzz_1e21_V_per_m2": -12.4, "asymmetry": 0.27, "Vzz_axis": "at 60° to its shortest bond (to Zr)"}}, "mean_isomer_shift_mm_per_s": 1.41}, "structure": {"cell": {"a": 4.775, "b": 6.259, "c": 7.389, "beta": 105.58}, "sites": [["Zr", "2i", 0, 0.2501, 0], ["Zr", "4o", 0.3592, 0.2499, 0.6613], ["Ru", "1d", 0.5, 0, 0], ["Ir", "1e", 0.5, 0.5, 0], ["Ir", "2m", 0.1147, 0, 0.3163], ["Ir", "2n", 0.1113, 0.5, 0.3174]], "relaxed_in": "r²SCAN", "starting_structure": "a calculated one from the Alexandria database"}, "ground_state": {"method": "r²SCAN", "program": "dft", "energy_above_hull_meV_per_atom": 79, "magnetic_order": "none"}, "notes_on_the_results": {"notes": ["The parameters are for atoms at rest. Velocities are for the γ ray of 73 keV. The splitting has the sign of eQVzz, for the ground level's tabulated quadrupole moment Q of +751 mb (Stone, IAEA, INDC(NDS)-0833, 2021). A site's number counts its element's sites in the structure's order.", "At Ir1, a coarser mesh of k-points changes the quadrupole splitting by 0.16 mm/s.", "At Ir3, a coarser mesh of k-points changes the quadrupole splitting by 0.12 mm/s.", "By Löwdin's projections in the DFT code, Ir1's d orbitals hold 7.99 electrons, and dxy + dx²−y² − (dxz + dyz)/2 − dz² is +0.02, with z along the axis of Vzz; Ir2's d orbitals hold 8.00 electrons, and dxy + dx²−y² − (dxz + dyz)/2 − dz² is −0.08, with z along the axis of Vzz; Ir3's d orbitals hold 8.02 electrons, and dxy + dx²−y² − (dxz + dyz)/2 − dz² is −0.06, with z along the axis of Vzz. These counts move charge from anions to cations, so they compare only between sites with like neighbours, and to about 0.03 electron. A positive imbalance makes Vzz more positive, but uneven p orbitals, which aren't counted, often outweigh it.", "The isomer shift is against Ir metal, from the density at the nucleus by a straight line that is fitted to the measured shifts of 7 sites. So few sites make the known error itself unsure, and five of them are complex ions, which we calculated in salts of our own choice."]}, "run_times": {"this_property": ["r²SCAN single point with electric field gradients (12 atoms, 910 k-points): 43 s on 16 vCPUs (Intel Xeon).", "r²SCAN single point with electric field gradients on a coarser k-mesh as a check (12 atoms, 420 k-points): 50 s on 4 vCPUs (Intel Xeon).", "r²SCAN single point (12 atoms, 420 k-points): 14 s on 16 vCPUs (AMD EPYC).", "Together these used 19 vCPU-minutes."]}}